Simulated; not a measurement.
{"film": "amorphous Si₄O₅N₂", "guest": "Mo", "charge": "+1", "method": "Plane-wave PAW DFT in our DFT code, at Γ, in fixed periodic cells with one added atom of the guest. Many starts were proposed by a learned potential, and r²SCAN found every structure here, with a cutoff of 330 eV, coarse grids and a held total spin. Energies are single points at those structures, with a free spin and the program's search for lower electronic states, in r²SCAN, r²SCAN+rVV10 and PBEsol at 570 eV, and in HSE06 and DD-PBE0 at 510 eV. (The cutoffs are smooth, and the program's warnings quote their upper ends, 10% higher.) Another method may prefer another site, spin or path than r²SCAN's. DD-PBE0 is PBE0 with 1/ε∞ of exact exchange, here 0.39. A full shell with a wide gap was tested for a magnetic state only in r²SCAN. There is no spin–orbit coupling, and no thermal or zero-point term. A cell's highest filled and lowest empty Kohn–Sham levels are given where they lie at the guest, shifted for its images, which can put them outside the gap.", "cells": "The film is modelled by 6 periodic cells, with no surface, which were chosen from 32 for a low energy, a wide gap and few dangling bonds. First learned NEP potentials quenched them from the melt at a median rate of about 4 K/ps and a chosen density, with springs against gas molecules, and the learned PET-MAD-S 1.6 annealed those. r²SCAN, in an earlier build of our DFT code, then aged each by keeping whichever of over 100 local disturbances lowered it, and r²SCAN+rVV10 relaxed it to zero stress. This record uses 2 of them.", "check_against_measurements": "This film and charge haven't been checked. In the method's main check, which it missed, singly charged ions' barriers in SiO₂ and As₂Se₃ were about a quarter too low. Six looser comparisons were from 56% too low to 31% too high, and four disputed or doubtful measurements were missed by factors of 2 to 9.", "known_errors": "Cells' barriers scatter by a median 21% of their mean. A missed chain leaves a barrier too high, and a missed site too low. Searched twice as hard from another seed, 11 barriers under 2.8 eV moved by a mean of 7% (37% at worst). Higher ones are usually too high: 11 moved by a mean of 12% (39% at worst), mostly downwards. The RPA, at r²SCAN's structures, differed from 113 full shells' barriers by a mean of 4%, and VASP's r²SCAN from 14 barriers by 1%. In cells four times as large, 9 barriers at charge +1 moved by a mean of 1.4%, and 3 other saddles weren't found again. Real films have rarer and deeper traps, and other defects, than a few small cells do.", "film_alone": {"atoms_in_a_cell": {"N": 20, "O": 50, "Si": 40}, "density_g_per_cm3": 2.5, "r²SCAN_permittivity_at_Γ_as_a_median_of_three_cells": {"static": 4.71, "optical": 2.55}, "gap_at_Γ_eV": {"r²SCAN": 4.7, "r²SCAN+rVV10": 4.6, "PBEsol": 4.09, "HSE06": 5.65, "DD-PBE0": 7.7}}, "definitions": "A cell's barrier is the highest top on the lowest chain of hops found that takes the guest from its lowest site to a site at least 10 Å away, and counts from the lowest site. The search, in r²SCAN, pulled the guest from the low sites in many directions, ran elastic bands between some of them, converged the saddles that mattered, and relaxed to both sides of each. The other methods were run only at the first site and r²SCAN's one or two highest tops, so they can miss their own highest. It's that atom's own barrier, with no field and no other defect. The charge is the whole cell's, and the barrier has no correction for its images. The film's strain energy is that of its atoms as they stand, with the guest taken away, over the untouched film. Its lasting change compares the last site with the first, each emptied and relaxed. Two of the film's atoms count as bonded up to 0.33 Å over their covalent radii's sum, unless both are Si, Ge, B or P and they share two or more N, O or C neighbours. A bond is listed as broken or made only if their distance also changes by over 0.5 Å, and a metal's contacts with metals, Si or Ge aren't listed.", "this_charge's_mean_energy_over_the_stablest_at_mid-gap_eV": {"r²SCAN": 0.65, "HSE06": 0.52}, "mean_barrier_eV": {"r²SCAN": 2.45, "r²SCAN+rVV10": 2.45, "PBEsol": 2.33, "HSE06": 2.39, "DD-PBE0": 2.33}, "methods_spread_percent_of_r²SCAN's": 5, "methods_agree_on_the_cells'_order": true, "rates": {"about": "log₁₀ of the rate a second of such a move, from each method's mean barrier, with an assumed prefactor of 10¹³ a second, no field, and the film and the charge unchanged. An error of 0.2 eV is 1.5 powers of ten at 400 °C.", "100 °C": {"r²SCAN": -20.1, "r²SCAN+rVV10": -20.1, "PBEsol": -18.5, "HSE06": -19.3, "DD-PBE0": -18.5, "r²SCAN's_slowest_and_fastest_cells": [-27.9, -12.4]}, "400 °C": {"r²SCAN": -5.3, "r²SCAN+rVV10": -5.3, "PBEsol": -4.4, "HSE06": -4.9, "DD-PBE0": -4.4, "r²SCAN's_slowest_and_fastest_cells": [-9.7, -1.1]}}, "by_cell": {"cell 1": {"search": "261 pulls and 15 bands met 124 sites and 32 converged saddles, in 8,922 force calls, of which the last 4,224 gained little or nothing.", "barrier_eV": {"r²SCAN": 1.88, "r²SCAN+rVV10": 1.9, "PBEsol": 1.89, "HSE06": 1.79, "DD-PBE0": 1.67}, "r²SCAN": {"lowest_site": {"film's_bonds_changed": {"broken": {"Si–N": 1}}, "neighbours_Å": "N 1.97, N 2.43, Si 2.50, N 2.65", "guest's_Bader_charge_e": 1.14, "cell's_moment_μB": 3.0, "guest's_Hirshfeld_moment_μB": 2.76, "highest_filled_level": {"over_the_film's_valence_edge_eV": 0.29, "share_on_the_guest": 0.7}, "lowest_empty_level": {"over_the_film's_valence_edge_eV": 2.01, "share_on_the_guest": 0.62}, "film's_strain_energy_eV": 3.83, "atoms_within_3.6_Å_of_the_guest_xyz": "N -0.48 -0.07 1.91; N 0.50 -1.05 -2.14; Si -1.39 -2.04 0.38; N -0.60 1.67 -1.98; O -2.17 2.03 0.07; Si -0.22 0.28 -3.06; O -2.72 -1.17 0.92; Si -2.22 -0.26 2.18; Si -2.30 1.95 -1.56; N -1.56 -2.84 -1.13; Si -0.34 -2.65 -2.28"}, "highest_top": {"distance_from_the_lowest_site_Å": 3.0, "film's_bonds_changed_since_then": {"made": {"Si–N": 1}}, "neighbours_Å": "N 2.21, N 2.27, Si 2.72", "guest's_Bader_charge_e": 0.87, "cell's_moment_μB": 3.0, "guest's_Hirshfeld_moment_μB": 2.67, "highest_filled_level": {"over_the_film's_valence_edge_eV": 1.83, "share_on_the_guest": 0.6}, "lowest_empty_level": {"over_the_film's_valence_edge_eV": 2.75, "share_on_the_guest": 0.7}, "film's_strain_energy_eV": 1.2, "atoms_within_3.6_Å_of_the_guest_xyz": "N -0.65 -2.10 0.18; N -0.16 -0.80 -2.12; Si -2.67 0.50 0.23; O 1.88 1.33 -1.65; Si 0.73 0.76 -2.65; N -1.96 1.83 1.10; Si -0.26 -2.51 -1.50; Si -1.65 0.07 -2.55; N -0.79 1.58 -2.49; O -2.73 -0.78 1.27; O 0.39 -1.45 2.79; Si -0.10 -2.63 1.79; N -2.88 -0.06 -1.40; Si -2.34 -2.28 0.85; O -0.56 0.78 3.30"}, "hops": [{"top_eV": 0.72, "top_is": "the highest point of a pull or a band, as no saddle converged", "neighbours_at_the_top_Å": "N 2.16, N 2.33, N 2.37, O 2.42, Si 2.64", "next_site_eV": 0.45, "neighbours_there_Å": "N 2.23, N 2.27, O 2.34, Si 2.41, N 2.47", "guest_moves_Å": 0.7, "film's_largest_move_Å": 1.4}, {"top_eV": 0.74, "neighbours_at_the_top_Å": "N 2.21, N 2.31, N 2.37, O 2.41, Si 2.55", "next_site_eV": 0.55, "neighbours_there_Å": "N 2.08, N 2.29, N 2.40, O 2.65", "guest_moves_Å": 0.4, "film's_largest_move_Å": 0.3}, {"top_eV": 1.88, "top_is": "the highest point of a pull or a band, as no saddle converged", "neighbours_at_the_top_Å": "N 2.21, N 2.27, Si 2.72", "next_site_eV": 1.56, "neighbours_there_Å": "N 2.21, N 2.31, Si 2.42, O 2.43", "guest_moves_Å": 3.8, "film's_largest_move_Å": 0.3, "lesser_sites_passed": 1}, {"top_eV": 1.36, "neighbours_at_the_top_Å": "O 2.27, O 2.56, N 2.84", "next_site_eV": 1.11, "neighbours_there_Å": "N 2.30, O 2.31, O 2.45", "guest_moves_Å": 3.4, "film's_largest_move_Å": 0.4, "lesser_sites_passed": 4}, {"top_eV": 1.51, "neighbours_at_the_top_Å": "N 2.23, O 2.51, N 2.67", "next_site_eV": 0.47, "neighbours_there_Å": "O 2.35, N 2.37", "guest_moves_Å": 3.3, "film's_largest_move_Å": 0.2, "lesser_sites_passed": 2}, {"top_eV": 1.23, "neighbours_at_the_top_Å": "O 2.38, O 2.44", "next_site_eV": 1.31, "neighbours_there_Å": "O 2.40, O 2.59, O 2.67, N 2.84", "guest_moves_Å": 2.7, "film's_largest_move_Å": 0.2, "lesser_sites_passed": 1}], "film's_bonds_changed_at_the_end": {"made": {"Si–N": 1}}, "lasting_change_in_the_film_eV": 0.0}}, "cell 2": {"search": "6 paths that a learned potential proposed, 599 pulls (53 of them drawing together atoms of the film that had lost a bond) and 15 bands met 140 sites and 35 converged saddles, in 15,559 force calls, of which the last 7,383 gained little or nothing.", "barrier_eV": {"r²SCAN": 3.03, "r²SCAN+rVV10": 3.01, "PBEsol": 2.76, "HSE06": 3.0, "DD-PBE0": 2.99}, "r²SCAN": {"lowest_site": {"film's_bonds_changed": {"broken": {"Si–N": 1}}, "neighbours_Å": "N 2.00, O 2.35, O 2.36, Si 2.54, O 2.73", "guest's_Bader_charge_e": 1.25, "cell's_moment_μB": 3.0, "guest's_Hirshfeld_moment_μB": 2.7, "highest_filled_level": {"over_the_film's_valence_edge_eV": -0.49, "share_on_the_guest": 0.68}, "lowest_empty_level": {"over_the_film's_valence_edge_eV": 1.32, "share_on_the_guest": 0.63}, "film's_strain_energy_eV": 3.38, "atoms_within_3.6_Å_of_the_guest_xyz": "N -1.76 0.78 -0.55; O 1.85 -0.40 1.38; O 1.61 -1.60 -0.66; Si 0.67 2.28 0.92; O -1.14 -2.33 0.86; Si -3.07 -0.41 -0.41; Si 2.82 -1.46 0.49; N -0.01 -1.55 -2.82; O 1.18 1.87 2.42; Si -1.95 2.14 -1.63; Si 1.61 -1.93 -2.31; O -0.54 2.41 -2.40; O 1.85 2.91 0.03; O -3.18 -0.78 1.17; Si 2.17 0.64 2.68"}, "highest_top": {"distance_from_the_lowest_site_Å": 5.1, "film's_bonds_changed_since_then": {"made": {"Si–N": 1}}, "neighbours_Å": "O 2.16, O 2.25, N 2.29, O 2.58, Si 2.84", "guest's_Bader_charge_e": 1.13, "cell's_moment_μB": 3.0, "guest's_Hirshfeld_moment_μB": 2.78, "highest_filled_level": {"over_the_film's_valence_edge_eV": 0.93, "share_on_the_guest": 0.38}, "lowest_empty_level": {"over_the_film's_valence_edge_eV": 2.14, "share_on_the_guest": 0.63}, "film's_strain_energy_eV": 2.47, "atoms_within_3.6_Å_of_the_guest_xyz": "O -1.88 -0.50 -0.95; O 1.69 1.24 0.79; N -1.08 -1.77 1.00; O -0.16 2.57 -0.04; Si -1.56 -2.13 -0.68; Si 1.42 2.38 -0.43; Si 1.56 -2.18 -0.91; N 1.67 1.46 -1.83; N -0.18 -2.49 -1.54; O 0.78 -1.17 2.60; Si 0.37 -2.46 1.71; O -0.92 1.09 -2.78; Si -2.25 0.29 -2.34; O 1.47 -2.86 0.61; Si -2.21 -1.17 2.25; Si 0.64 1.08 -3.18; N 3.24 -0.95 -0.97; O -1.71 0.11 3.10; Si 2.76 0.05 -2.28"}, "hops": [{"top_eV": 2.07, "neighbours_at_the_top_Å": "N 1.87, O 2.27, Si 2.61, Si 2.62, O 2.74", "next_site_eV": 0.24, "neighbours_there_Å": "N 2.01, O 2.24, O 2.26, Si 2.36, O 2.63", "guest_moves_Å": 1.4, "film's_largest_move_Å": 1.4, "lesser_sites_passed": 1}, {"top_eV": 1.54, "neighbours_at_the_top_Å": "N 1.95, O 2.35, O 2.37, Si 2.43", "next_site_eV": 1.11, "neighbours_there_Å": "N 2.10, N 2.21, O 2.38, Si 2.46, O 2.77", "guest_moves_Å": 2.3, "film's_largest_move_Å": 0.9, "lesser_sites_passed": 2}, {"top_eV": 3.03, "neighbours_at_the_top_Å": "O 2.16, O 2.25, N 2.29, O 2.58, Si 2.84", "next_site_eV": 2.27, "neighbours_there_Å": "O 2.13, O 2.20, O 2.22, N 2.36, Si 2.55", "guest_moves_Å": 2.6, "film's_largest_move_Å": 1.3, "lesser_sites_passed": 1}, {"top_eV": 2.7, "neighbours_at_the_top_Å": "O 2.21, O 2.27, O 2.28, N 2.33", "next_site_eV": 2.08, "neighbours_there_Å": "N 2.09, O 2.20, O 2.26, Si 2.41, O 2.57, O 2.72", "guest_moves_Å": 0.9, "film's_largest_move_Å": 0.7}, {"top_eV": 2.06, "neighbours_at_the_top_Å": "O 2.26, O 2.29, O 2.51", "next_site_eV": 1.89, "neighbours_there_Å": "O 1.96, O 2.29, O 2.40, Si 2.45, O 2.57", "guest_moves_Å": 4.3, "film's_largest_move_Å": 0.7, "lesser_sites_passed": 3}, {"top_eV": 2.92, "neighbours_at_the_top_Å": "O 2.10, O 2.24, Si 2.42, O 2.62, N 2.69, O 2.76", "next_site_eV": 1.87, "neighbours_there_Å": "O 2.12, N 2.18, O 2.19, O 2.38, Si 2.40", "guest_moves_Å": 2.4, "film's_largest_move_Å": 0.7}], "film's_bonds_changed_at_the_end": {"made": {"Si–N": 1}}, "lasting_change_in_the_film_eV": 0.0}}}, "doubts": ["Some of these results are doubtful; see the notes after them."], "notes_on_the_results": {"doubts": ["The highest top in cell 1 is the highest point of a pull or a band, as no saddle converged, so it's rough, and more often too high than too low.", "In cell 1 the single points put the barrier far from the search's own, so an electronic state probably differs."]}, "run_times": ["further relaxations at one charge, in r²SCAN at the searches' cutoff, in our DFT code, 2 runs (111 atoms): 2,114 to 4,050 s each on 16 vCPUs (Intel Xeon).", "a stretch of the search for hops, in r²SCAN at the searches' cutoff, in our DFT code, 2 runs (111 atoms): 7,653 to 8,375 s each on 16 vCPUs (Intel Xeon).", "a stretch of the search for hops, in r²SCAN at the searches' cutoff, in our DFT code, 3 runs (111 atoms): 151 to 2,661 s each on one H100.", "bands that could complete a lower chain, in r²SCAN at the searches' cutoff, in our DFT code (111 atoms): 199 s on one H100.", "single points in r²SCAN, with the search for lower states, in our DFT code, 6 runs (110 to 111 atoms): 149 to 1,507 s each on 8 vCPUs (AMD EPYC, Intel Xeon).", "single points in r²SCAN, then r²SCAN+rVV10, then PBEsol, with the search for lower states, in our DFT code, 5 runs (111 atoms): 255 to 547 s each on 8 vCPUs (AMD EPYC, Intel Xeon).", "single points in HSE06, then DD-PBE0, with the search for lower states, in our DFT code, 5 runs (111 atoms): 28 to 50 s each on one H100.", "relaxations of the film with the guest taken out, in r²SCAN at the searches' cutoff, in our DFT code, 2 runs (110 atoms): 165 to 177 s each on 4 vCPUs (AMD EPYC, AMD EPYC 9755).", "searches for saddles and their ends with a learned potential, and not DFT, 2 runs (111 atoms): 200 to 450 s each on one shared H100.", "saddles from proposed paths, in r²SCAN at the searches' cutoff, in our DFT code (111 atoms): 264 s on one H100."]}